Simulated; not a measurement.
{"formula": "MgGeO3", "space_group": "R-3", "property": "point defect", "of": {"defect": "Li on Mg's site"}, "method": {"name": "DD-RSH-CAM supercell at one k-point, with the atoms held where r²SCAN left them after a search in PBEsol, and corrected for its size", "program": "VASP 6.6.1, with our DFT code for the band gap and the permittivities, and pydefect 0.10.1 for the correction", "known_error": "Four deep acceptors' levels were 0.4 to 1.2 eV deeper than measured."}, "notes": ["VASP then ran DD-RSH-CAM on four of the defect's structures and on the perfect cell, with the atoms held. Those are the states that were stable in r²SCAN or might become so, and the hybrid hasn't tested any other charge. The valence-band top is the perfect cell's highest level, moved by r²SCAN's step from its k-point to the true top, and the gap of 7.7 eV is DD-RSH-CAM's by our DFT code. DD-RSH-CAM's share of exact exchange falls from 100% at short range to 30% at long range, which is the inverse of the crystal's electronic permittivity, and is half way between at 0.3 Å.", "This Li has no valence electron left to give once the defect's charge is −1, so at +1 the further holes are on the host's atoms. Only the nearest neighbours are listed, so longer bonds may be left out.", "The remaining notes are on the crystal's structure and ground state.", "The measured crystal that matches it was made under high pressure, and may be only metastable at normal pressure.", "A real form can lie above another if it is made at high pressure or temperature. DFT can also misrank two forms, as r²SCAN puts rutile above anatase, and hcp Co above bcc.", "The gap in r²SCAN is typically 20 to 30% too narrow, by our tests."], "caution": "Some of these results are doubtful; see the notes after them.", "structure": {"cell": {"a": 4.943, "c": 13.749}, "sites": [["Mg", "6c", 0, 0, 0.1415], ["Ge", "6c", 0, 0, 0.3463], ["O", "18f", 0.0175, 0.3759, 0.9227]], "relaxed_in": "r²SCAN", "starting_structure": "a measured one from the Crystallography Open Database"}, "values": {"host_band_gap_eV": 7.68, "stable_charges": [1, 0, -1], "further_charges_may_be_stable": true, "transition_levels": [{"charges": "+1/0", "above_valence_band_eV": 1.63, "below_conduction_band_eV": 6.05}, {"charges": "0/-1", "above_valence_band_eV": 2.35, "below_conduction_band_eV": 5.33}]}, "ground_state": {"method": "r²SCAN", "program": "our DFT code", "energy_above_hull_meV_per_atom": 9, "magnetic_order": "none"}, "notes_on_the_results": {"notes": ["Charges from +3 to −1 were calculated, in a supercell of 80 atoms whose images lie 9.9 Å apart. There, at one mean-value k-point, away from Γ, VASP relaxed 14 defect structures with PBEsol, and then, with r²SCAN, the best at each charge that the defect held. A relaxation stops, often at its first step in the second functional, once it is predicted to gain under 4 meV more in the first or 8 meV in the second, and that gain is counted. One that runs out of steps may have up to 50 meV left. The size correction (after Kumagai and Oba) uses a static permittivity of 10.2.", "As the Fermi level rises through the gap, the defect's charge goes from +1 to 0, then −1. (+1/0) lies 1.63 eV above the valence-band top and 6.05 eV below the conduction-band bottom. (0/−1) lies 2.35 eV above the valence-band top and 5.33 eV below the conduction-band bottom.", "Counting from the valence-band top, the study from r²SCAN's energies, in HSE06's gap of 5.9 eV, has (0/−1) at 1.50 eV. That puts (0/−1) 4.43 eV below HSE06's conduction-band bottom. That study's energy at a charge of 0 isn't plain r²SCAN's, whose self-interaction tends to spread a carrier. The trapped hole's energy is taken from its orbital, as calculated in the same structure without that carrier.", "At a charge of −1, it has 6 O at 1.99 to 2.26 Å, where Mg had 6 O at 2.02 to 2.18 Å. At a charge of 0, with one unpaired electron and 81% of the atoms' spin on one O, it has 4 O at 1.89 to 2.34 Å, where Mg had 6 O at 2.02 to 2.18 Å (of which 2 O are now 2.40 to 2.56 Å away), and lies 0.3 Å off the site. At a charge of +1, it has 6 O at 1.96 to 2.28 Å, where Mg had 6 O at 2.02 to 2.18 Å, and one O atom has moved 0.9 Å off its site, and two O have formed a bond of 1.56 Å.", "At a charge of +1, DD-RSH-CAM leaves a force of 2.1 eV/Å, net of any in the perfect cell, on an atom, so that state might gain up to some tenths of an eV by relaxing. With self-interaction taken out, the study in r²SCAN traps a hole 1.50 eV from the valence-band top, at a charge of 0. Methods can differ by half an eV or more on such a carrier, even on one structure.", "No starting structure put a second hole into the first one's distortion, so a state with two may lie lower than any here, which would deepen its level or add one.", "In the study in r²SCAN, the last hole at a charge of +1 is bound hardly more deeply, if at all, than one that traps itself in the perfect crystal, which gains 0.81 eV with its self-interaction avoided. So it may belong or pass to the host, and that charge may not be stable. In our tests on nine oxides of Zn, Cd or main-group metals, DD-RSH-CAM's gap was always wider than the measured one, by 0.7 eV on average. So this gap may be too wide, and levels may lie nearer one edge or both than is given.", "The remaining notes are on the crystal's structure and ground state.", "The crystal lies 9 meV per atom above another structure of this formula, a measured one (COD 9000963) in space group C2/c."]}, "run_times": {"this_property": ["Our DFT code, r²SCAN DFPT permittivity and Born charges with their ground state (10 atoms, 100 k-points, further k-points of its own for the field's response): 8 s on 16 vCPUs (AMD EPYC).", "Our DFT code, RPA@r²SCAN dielectric matrix at one q-point with its ground state (10 atoms, 9 k-points, 870 empty bands, 150 eV screening cutoff): 17 s on 4 vCPUs (AMD EPYC).", "Our DFT code, DD-RSH-CAM single point (10 atoms, 4×4×4 k-mesh): 16 s on 16 vCPUs (AMD EPYC).", "Our DFT code, DD-RSH-CAM's screened stand-in single point with band energies (10 atoms, 4×4×4 k-mesh, bands at 2 k-points): 27 s on 16 vCPUs (AMD EPYC).", "Our DFT code, r²SCAN single point (10 atoms, 100 k-points): 6 s on 4 vCPUs (AMD EPYC).", "Our DFT code, HSE06 single point with band energies (10 atoms, 4×4×4 k-mesh, bands at 2 k-points): 13 s on 16 vCPUs (AMD EPYC).", "Our DFT code, r²SCAN single point with band energies (10 atoms, 6×6×6 k-mesh, bands at 4 k-points): 7 s on 4 vCPUs (AMD EPYC).", "Our DFT code, r²SCAN DFPT Γ-point phonons, permittivity and Born charges with their ground state (10 atoms, 100 k-points, further k-points of its own for the field's response): 8 s on 16 vCPUs (AMD EPYC).", "pydefect, finite-size charge corrections, 24 runs: 2 to 3 s each on 4 vCPUs, summing to 67 s.", "Its runs, timed or not, include those on the perfect crystal, and the semilocal search for the defect's structures."]}}